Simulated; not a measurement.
{"molecule": "Ga(CF3)2", "what": "The cross section and rate for the ionisation of bis(trifluoromethyl)gallium by electrons, with its polarisability, in the gas", "formula": "C2F6Ga", "ligands": {"CF3": "trifluoromethyl"}, "about": "Each species is calculated as one molecule in vacuum, in its lowest form found. Molecules are chosen to fill series, and some have never been made.", "series": ["The ions of M(CF3)2, in the gas", "The ions of GaX2, in the gas", "The ions of GaMe₂₋ₙ(CF3)ₙ, in the gas", "The ions of Ga(CF3)ₙ, in the gas"], "method": {"structure": "The lowest form found of the neutral, a doublet, from starts that the learned potential OrbMol-v2 proposed. It was relaxed in ωB97X-D3(BJ), in PySCF.", "cross_section": "The binary-encounter-Bethe (BEB) model of Kim and Rudd (Phys. Rev. A 50, 3954), a formula with no fitted constant, on the binding and kinetic energies of Hartree–Fock orbitals from PySCF 2.15.1. Those are in def2-TZVP. The level with the largest share (99%) of the orbital that ωB97X-D3(BJ)'s ion lacks is moved to ωB97M-V's vertical ionisation energy, as is any that lies above that, and the others keep Hartree–Fock's energies, which are often too deep. The rates depend strongly on those levels, so they're rougher than the peak. It's the total over all the ions that a collision gives, but leaves out excitation followed by autoionisation. Orbitals of like energies are listed together. Atoms beyond Ne have that basis uncontracted, and SBKJC core potentials, after Huo and Kim (Chem. Phys. Lett. 319, 576). Ionisation from those cores is left out.", "on_G₀W₀'s_levels": "The same sum, on ωB97X-D3(BJ)'s orbitals in that basis, with their binding energies from PySCF's G₀W₀ (density-fitted, by analytic continuation), and with no level moved. Each estimates a band of the photoelectron spectrum, without spin–orbit coupling, though beyond about 20 eV a real band often breaks up into satellites. Levels that DFT puts deeper than 40 eV only keep DFT's energies, and are marked so. A level's make-up is Löwdin's, in the free atoms' orbitals. Each spin has levels of its own, which only roughly stand for the ion's multiplets.", "dipole_and_polarisability": "ωB97M-V without its VV10 term, in PySCF, with all electrons in x2c-TZVPPall and diffuse functions. The polarisability is the electronic part alone, from the dipole in small static fields."}, "checks_against_measurements": ["On 13 measured peak cross sections of main-group molecules (etchants, CO2 and halides of Si, Ga, Ge and Sn), BEB on Hartree–Fock's levels is off by a mean of 1.54 Å² (20.6%), and it misses the limits that were set beforehand (20% in values, 50% in their differences, and 85% of those with the right sign). Its mean signed error is -9.8%, and its largest is 3.71 Å². Its differences between related molecules are 38% off, and 10 of the 11 that are clearly not zero have the right sign. On those 13, BEB on G₀W₀'s levels is off by 22.7%, and misses the limits too. On 7 more (alcohols, oxides of nitrogen and C2H2), which are too few to judge, the two are off by 12.5% and 20.6%, or 16.1% and 19.5% with a rough value for SiMe4.", "The rates, and the cross sections away from the peak, aren't checked.", "On 240 measured photoelectron bands up to 20 eV, of 50 small closed-shell molecules with no metal (matched in order), G₀W₀ is off by a mean of 0.24 eV (1.6%) and at most 1.0 eV, which passes the limit of 3% that was set beforehand. On 58 measured first bands of closed shells, many with heavy atoms, G₀W₀ is off by a mean of 0.15 eV (1.3%) and at most 0.5 eV, which passes the limit of 3% that was set beforehand. Radicals' aren't checked.", "On 16 measured polarisabilities (of hydrides, halides, three metallocenes and OsO4), ωB97M-V is off by a mean of 0.31 Å³ (3.6%), which passes the limit of 6% that was set beforehand, as do its trends. It had no case like this one, so this counts as unchecked."], "vertical_ionisation_energy_eV": {"ωB97M-V": 9.14, "PBE0-D3(BJ)": 9.07, "r²SCAN-D4": 8.99, "B2GP-PLYP-D3(BJ)": 9.15}, "Hartree–Fock_orbitals_[binding_eV,kinetic_eV,electrons]": [[10.0, 34.0, 1, "moved to the ionisation energy"], [12.1, 62.7, 1], [13.0, 67.0, 1], [15.0, 56.6, 1], [16.1, 55.6, 1], [17.7, 93.7, 5], [18.1, 90.8, 7], [19.3, 84.9, 8], [21.7, 68.6, 2], [22.2, 73.9, 9], [22.6, 60.7, 1], [26.2, 80.4, 4], [33.7, 351.2, 10], [44.4, 105.4, 8], [46.8, 91.9, 4], [124.9, 166.8, 6], [180.9, 88.6, 2], [312.7, 436.5, 4], [716.7, 1013.4, 12]], "BEB_cross_section_Å²": {"10 eV": 0.0674, "12 eV": 0.229, "15 eV": 0.566, "20 eV": 1.45, "30 eV": 4.45, "50 eV": 8.21, "70 eV": 9.95, "100 eV": 10.8, "200 eV": 10.2, "500 eV": 6.96, "1000 eV": 4.53}, "its_peak": {"eV": 118, "Å²": 10.9}, "BEB_rate_coefficient_for_Maxwellian_electrons_m³_per_s": {"kT = 2 eV": {"value": 1.2e-16, "with_the_methods'_highest_and_lowest_ionisation_energies": [1.2e-16, 1.3e-16]}, "kT = 3 eV": {"value": 9.1e-16, "with_the_methods'_highest_and_lowest_ionisation_energies": [9.1e-16, 9.6e-16]}, "kT = 5 eV": {"value": 6.6e-15, "with_the_methods'_highest_and_lowest_ionisation_energies": [6.6e-15, 6.8e-15]}, "kT = 10 eV": {"value": 4.5e-14, "with_the_methods'_highest_and_lowest_ionisation_energies": [4.5e-14, 4.5e-14]}}, "on_G₀W₀'s_levels": {"G₀W₀_levels_[binding_eV,kinetic_eV,electrons,make-up]": [[9.3, 40.3, 1, "41% Ga 4p, 25% Ga 4s"], [11.1, 69.7, 1, "41% F 2p, 25% C 2p"], [11.7, 72.9, 1, "44% F 2p, 25% C 2p"], [13.9, 62.2, 1, "52% F 2p, 35% Ga 4s"], [14.6, 60.5, 1, "52% F 2p, 39% Ga 4s"], [15.3, 96.3, 4, "100% F 2p"], [15.8, 91.9, 8, "99% F 2p"], [16.8, 85.4, 8, "99% F 2p"], [19.1, 66.2, 2, "64% F 2p, 27% C 2p"], [19.9, 69.1, 3, "66% F 2p, 21% C 2p"], [20.0, 56.6, 1, "51% F 2p, 32% C 2p"], [20.0, 77.7, 6, "76% F 2p"], [23.3, 86.3, 4, "55% F 2p"], [27.9, 351.5, 10, "99% Ga 3d"], [38.0, 105.9, 8, "83% F 2s"], [40.5, 90.3, 4, "69% F 2s"], [106.7, 165.7, 6, "100% Ga 3p", "DFT's"], [157.5, 87.9, 2, "99% Ga 3s", "DFT's"], [286.2, 436.0, 4, "100% C 1s", "DFT's"], [674.9, 1012.8, 12, "100% F 1s", "DFT's"]], "BEB_cross_section_Å²": {"10 eV": 0.0487, "12 eV": 0.225, "15 eV": 0.619, "20 eV": 2.19, "30 eV": 5.99, "50 eV": 10.3, "70 eV": 12.2, "100 eV": 13.0, "200 eV": 12.1, "500 eV": 8.14, "1000 eV": 5.27}, "its_peak": {"eV": 113, "Å²": 13.1}, "BEB_rate_coefficient_for_Maxwellian_electrons_m³_per_s": {"kT = 2 eV": 1.3e-16, "kT = 3 eV": 1.1e-15, "kT = 5 eV": 8.9e-15, "kT = 10 eV": 5.9e-14}, "agreement": "Its first level, at 9.28 eV, is 1% above ωB97M-V's vertical ionisation energy. Its peak is 20% above that on Hartree–Fock's levels, and its rate at kT = 3 eV is 24% above theirs."}, "in_ωB97M-V": {"dipole_moment_D": 2.53, "mean_polarisability_Å³": 9.64}, "atoms_in_ωB97X-D3(BJ)_Å": "Ga 0.000 0.000 0.000; F 2.667 0.177 -1.012; C 1.652 1.019 -0.709; F 2.116 1.876 0.233; F 1.406 1.750 -1.816; F 1.382 -1.051 2.258; C 0.518 -1.503 1.320; F -0.525 -2.047 1.977; F 1.138 -2.512 0.663", "run_times": ["ωB97X-D3(BJ) relaxations of a neutral species, with its vibrations, and its single points in four functionals and with spin–orbit coupling, and its ions at that structure, its Hartree–Fock orbitals and its dipole in small fields, in PySCF (9 atoms): 1,298 s on 8 vCPUs (AMD EPYC).", "ωB97X-D3(BJ) single points of a neutral and its cation, with the neutral's Hartree–Fock orbitals and G0W0 levels, in PySCF (9 atoms): 267 s on 8 vCPUs (Intel Xeon)."]}